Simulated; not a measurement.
{"formula": "V6MnFe", "space_group": "Pm-3", "property": "magnetic ordering temperature, exchange couplings and magnons", "method": {"name": "r²SCAN linear response, with a classical Monte Carlo", "program": "The DFT code and UppASD 6.0.2"}, "notes": ["The spins are turned slightly, with all the electrons free to relax, and the energy is mapped on E = −Σ J e·e over pairs of unit vectors, so a positive J favours parallel spins.", "The Curie–Weiss temperature is much rougher than an ordering temperature, and can have the wrong sign where couplings compete.", "A coupling's neighbours are the number of such pairs that an atom of its first site has, on average.", "The remaining notes are on the crystal's structure and ground state.", "r²SCAN puts the magnetic metals Cr, Fe and Co too low in energy beside many of their compounds, so one that has been made can seem unstable, most of all where that element is among its competing phases.", "r²SCAN can give a metal moments that are too large, or that the real one lacks, and can choose the wrong order."], "caution": "Some of these results are doubtful; see the notes after them.", "structure": {"cell": {"a": 4.684}, "sites": [["V", "6f", 0.2514, 0, 0.5], ["Mn", "1a", 0, 0, 0], ["Fe", "1b", 0.5, 0.5, 0.5]], "relaxed_in": "r²SCAN", "starting_structure": "a guess, made by putting other elements into another crystal's structure, and relaxing or resizing it with learned potentials"}, "values": {"curie_temperature_K": 258, "mean_field_temperature_K": 471, "curie_weiss_temperature_K": -436, "model_keeps_the_order": true, "magnon_bandwidth_meV": 298, "mean_spins_with_what_they_induce_μB": {"V": 0.41, "Mn": 2.4, "Fe": 1.73}, "chief_couplings": [{"pair": "V–V", "distance_Å": 2.33, "neighbours": 1, "spins": "parallel", "J_meV": -6.6}, {"pair": "V–V", "distance_Å": 2.35, "neighbours": 1, "spins": "parallel", "J_meV": -8.9}, {"pair": "V–V", "distance_Å": 2.87, "neighbours": 8, "spins": "parallel", "J_meV": -2.6}, {"pair": "V–Fe", "distance_Å": 2.62, "neighbours": 2, "spins": "opposed", "J_meV": -14.8}, {"pair": "V–Fe", "distance_Å": 4.23, "neighbours": 2, "spins": "opposed", "J_meV": -6.0}, {"pair": "V–Mn", "distance_Å": 2.62, "neighbours": 2, "spins": "opposed", "J_meV": -15.0}, {"pair": "V–Mn", "distance_Å": 4.22, "neighbours": 2, "spins": "opposed", "J_meV": -3.2}, {"pair": "Mn–Fe", "distance_Å": 4.06, "neighbours": 8, "spins": "parallel", "J_meV": 1.0}, {"pair": "Fe–Fe", "distance_Å": 4.68, "neighbours": 6, "spins": "parallel", "J_meV": -21.3}, {"pair": "Mn–Mn", "distance_Å": 4.68, "neighbours": 6, "spins": "parallel", "J_meV": -3.8}]}, "ground_state": {"method": "r²SCAN", "program": "dft", "energy_above_hull_meV_per_atom": 41, "magnetic_order": "ferrimagnetic"}, "notes_on_the_results": {"notes": ["In this calculation it is a metal.", "All of one atom's couplings add up to: V +34.3, Mn +234, Fe +143 meV. In such a sum each counts as positive where it favours this order. The model fades them out between 12 and 24 Å, and each sum is of the faded ones, though the chief couplings are given whole. In the model, parallel spins lie 119 meV per spin above this order, with the structure held.", "In the model this order is stable against every small turn, so no spiral, canting or other order lies lower.", "Pairs with the small moments of V carry 78% of the couplings. Such moments change their size as they turn, which the model leaves out, so the temperatures are rough. Couplings that oppose this order cancel 56% of those that favour it. The Monte Carlo's figure is sensitive to errors in that share. In a ferrimagnet the Curie–Weiss temperature describes only the susceptibility far above the transition, and says little about the transition itself.", "The magnons are from linear spin-wave theory without anisotropy, and the stiffness D of ħω = Dq² is 804 meV Å². That is an exchange stiffness A of 5.2 pJ/m. But the long waves depend too much on distant couplings for that to be given as a value. The higher magnons would be broadened by the electrons' spin flips.", "The response is on a k-mesh of 864 points, with a smearing of 0.1 eV.", "A metal's distant couplings converge slowly. In our test on 142 metals of up to 16 atoms, by the force theorem, a k-mesh 1.5 times as fine, with the couplings faded out by 36 Å, changed the mean-field temperature by a median 1%. It changed those stiffnesses and magnon speeds that we would give as values by a median 3%, and one in ten by over 14%, and it reversed the order's stability against small turns in 9 of the metals.", "The remaining notes are on the crystal's structure and ground state.", "Another structure of this formula, one from OQMD in space group P4/mmm, lies 8 meV per atom below the crystal."]}, "run_times": {"this_property": ["r²SCAN single point (8 atoms, 128 k-points, spin-polarised, light settings): 6 s on 4 vCPUs (Intel Xeon).", "r²SCAN single point with exchange couplings (8 atoms, 864 k-points, spin-polarised): 5.9 min on 8 vCPUs (Intel Xeon).", "UppASD, classical Heisenberg Monte Carlo temperature scan with the model's ground state and spin waves (8 spins and 18,190 couplings per cell, supercells of some thousands of spins): 21 min on 4 vCPUs (Intel Xeon).", "Together these used 2.2 vCPU-hours."]}}